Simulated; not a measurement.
{"formula": "C4H4AgN3O2", "space_group": "Pca2_1", "property": "band gap", "method": {"name": "HSE06, without phonons or spin–orbit coupling, but for the values that name the coupling", "program": "dft", "known_error": "In our tests on crystals other than halides to which it gave 4 to 6 eV, HSE06 missed 14 measured band gaps by 0.4 eV on average, nearly always too narrow, and 28 edges of absorption by as much, either way."}, "notes": ["Coordinates of k are in the reciprocal axes of the conventional cell."], "structure": {"cell": {"a": 6.898, "b": 6.392, "c": 12.78}, "sites": [["Ag", "4a", 0.1329, 0.0856, 0], ["C", "4a", 0.1117, 0.5801, 0.0016], ["C", "4a", 0.1126, 0.8417, 0.3128], ["C", "4a", 0.2267, 0.4791, 0.1472], ["C", "4a", 0.2286, 0.8323, 0.7281], ["O", "4a", 0.0007, 0.6901, 0.3208], ["O", "4a", 0.1138, 0.0047, 0.3685], ["N", "4a", 0.1492, 0.7543, 0.0532], ["N", "4a", 0.1572, 0.4063, 0.0569], ["N", "4a", 0.2248, 0.6873, 0.1454], ["H", "4a", 0.0495, 0.5758, 0.9243], ["H", "4a", 0.0926, 0.7856, 0.7652], ["H", "4a", 0.2068, 0.9857, 0.6925], ["H", "4a", 0.2167, 0.39, 0.7125]], "relaxed_in": "r²SCAN+rVV10", "starting_structure": "a measured one from the Crystallography Open Database"}, "values": {"band_gap_eV": 5.2, "gap_type": "indirect, but nearly direct", "valence_top_at": "zone-boundary point k = (0, 0.5, 0)", "conduction_bottom_at": "Γ", "least_direct_gap_eV": 5.21, "least_direct_gap_at": "Γ", "band_gap_with_spin_orbit_eV": 5.14}, "ground_state": {"method": "r²SCAN+rVV10", "program": "dft", "energy_above_hull_meV_per_atom": 250, "band_gap_eV": 3.88, "magnetic_order": "none"}, "notes_on_the_results": {"notes": ["The gap with spin–orbit coupling is HSE06's, less the 0.06 eV that the coupling takes from the gap in r²SCAN on this structure.", "The remaining notes are on the crystal's structure and ground state.", "Its volume ends 7% smaller and its cell's a ends 7% shorter than in the measured structure from which it began."]}, "run_times": {"this_property": ["HSE06 single point with band energies (56 atoms, 8 k-points, bands at 4 k-points): 37 s on 16 vCPUs (AMD EPYC).", "r²SCAN single point (56 atoms, 18 k-points): 28 s on 4 vCPUs (AMD EPYC).", "r²SCAN single point (56 atoms, 64 k-points): 19 s on 16 vCPUs (AMD EPYC).", "r²SCAN single point with band energies, 3 runs (56 atoms, 18 k-points): from 14 s (bands at 7 k-points) to 26 s (bands at 48 k-points) on 16 vCPUs (AMD EPYC), summing to 58 s.", "r²SCAN+SOC single point with band energies (56 atoms, 18 k-points, with a search for the band edges over many further k-points): 2.6 min on 16 vCPUs (AMD EPYC).", "Together these used 74 vCPU-minutes.", "Of these, the runs added for a study of the band edges with spin–orbit coupling (methods run: r²SCAN, r²SCAN+SOC) used 64 vCPU-minutes.", "A calculation may also rest on runs that weren't added for it."]}}